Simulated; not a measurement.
{"formula": "SrIn2NpF8", "space_group": "Pmmm", "property": "refractive index and optical absorption", "method": {"name": "r²SCAN by independent particles, moved to HSE06's gap, without excitons, local fields, phonons or spin–orbit coupling", "program": "dft", "known_error": "We have no test on magnets, and in our tests on 54 other crystals with direct gaps over 1.2 eV, it missed the refractive index measured below the gap by 3% on average."}, "notes": ["Spin–orbit coupling, which is left out, splits a partly filled f shell, and may change the gap and this spectrum markedly.", "The onsets share the error of HSE06's gap. We have no test on such magnets, and in our tests on four magnetic dioxides of actinides HSE06 missed the measured gap by 0.3 eV on average.", "Coordinates of k are in the reciprocal axes of the conventional cell.", "The remaining notes are on the crystal's structure and ground state.", "A partly filled 5f shell has several states in r²SCAN, and a calculation can end in one that is up to 0.1 eV per atom above the lowest, with another gap and another ranking of the magnetic orders.", "The ground state's moments on neptunium are the spins alone, without the orbital moments that spin–orbit coupling brings. The real moments on neptunium, and their order, may be quite different, or they may vanish.", "r²SCAN puts the filled 5f levels of neptunium too high and the empty ones too low, so the real gap may be much wider than r²SCAN's, as it was by 1.5 to 2 eV in our tests of three dioxides.", "r²SCAN can choose the wrong magnetic order, or give one to a crystal that really has none."], "caution": "Some of these results are doubtful; see the notes after them.", "structure": {"cell": {"a": 3.984, "b": 6.597, "c": 8.063}, "sites": [["Sr", "1a", 0, 0, 0], ["In", "2t", 0.5, 0.5, 0.2325], ["Np", "1c", 0, 0, 0.5], ["F", "2o", 0.5, 0.2281, 0], ["F", "2p", 0.5, 0.1853, 0.5], ["F", "4u", 0, 0.1967, 0.2761]], "relaxed_in": "r²SCAN", "starting_structure": "a calculated one from the Alexandria database"}, "values": {"refractive_index_at_long_wavelengths": 1.79, "electronic_permittivity": 3.19, "refractive_index_at_589_nm": 1.88, "refractive_index_at_589_nm_by_polarisation": {"along a": 1.94, "along b": 1.83, "along c": 1.87}, "birefringence_at_long_wavelengths": 0.08, "birefringence_at_589_nm": 0.114, "abbe_number": null, "onset_of_direct_absorption_at_1_per_μm_eV": 2.38, "onset_above_band_gap_eV": 0.35, "onset_of_direct_absorption_at_10_per_μm_eV": 4.24, "direct_absorption_at_589_nm_per_μm": 0.071, "efficiency_of_an_ideal_solar_cell_0.5_μm_thick_by_direct_absorption_percent": 13.3}, "ground_state": {"method": "r²SCAN", "program": "dft", "energy_above_hull_meV_per_atom": 127, "magnetic_order": "ferromagnetic", "kind_of_order_is_decided_in_this_method": false}, "notes_on_the_results": {"notes": ["Every transition is moved up by 1.18 eV, which makes the least direct gap 2.03 eV, as in HSE06. That is also its band gap.", "The transition across r²SCAN's least direct gap, at the zone-boundary point k = (0.5, 0.5, 0), is forbidden or nearly so: its Kane energy 2|p|²/m is under 0.01 eV. The first transition at that point whose mean Kane energy is 1 eV or more lies 2.07 eV higher.", "Direct absorption that is under 1 per μm, but can still matter in a thick piece, begins at the least direct gap of 2.03 eV.", "Some polarisation reaches 1 per μm at 2.34 eV, and at 2.42 eV all of them do, a spread of 0.08 eV. By axis, it is first reached at 2.34 eV along a, 2.39 eV along b and 2.42 eV along c.", "Up to 9 eV, the mean ε₂, smoothed by 0.1 eV, has peaks of 0.43 at 2.7 eV, 3.4 at 5.0 eV and 3.1 at 7.9 eV.", "Light of 589 nm lies above the direct gap, so the index there is the real part of a complex one, which we haven't tested and which can change fast with the wavelength. The mean index rises by 0.0837 from 656 to 486 nm, for an Abbe number of 10.5, which doesn't count, since the crystal absorbs at or near those wavelengths.", "Sunlight (AM1.5G) offers 14.0 mA/cm² above the band gap of 2.03 eV, of which a film 500 nm thick on a mirror, with no reflection at its front, absorbs 8.4. With only the radiative loss of a perfect absorber with that gap, a film's efficiency would be 13.3%. That is as uncertain as the absorption near the edge.", "The shift exceeds the gap that it corrects, so the strength of the absorption near the edge is uncertain. Where that absorption is strong, the index is uncertain too, even at long wavelengths. In a magnet one shift for all transitions is crude, and those within an ion's own shell, which colour many such crystals, are missing. With Np, spin–orbit coupling could lower the edge by anything from almost nothing to about 1.2 eV, and no value from this spectrum is corrected for that. If p, d or f levels of Np form a band edge, spin–orbit coupling mixes them, which can brighten a weak or forbidden transition, though not one that parity forbids, and can shrink the spread between polarisations. r²SCAN misplaces the f levels of Np, so the transitions from or to them are unreliable.", "The remaining notes are on the crystal's structure and ground state.", "The magnetic order is undecided, since the lowest states are too close to rank with confidence.", "The gap depends on the order: in r²SCAN and on the same k-points, another state, with opposed spins and no net moment, has a gap that is 0.05 eV wider."]}, "run_times": {"this_property": ["HSE06 single point, 2 runs (12 atoms, 32 k-points, spin-polarised): 80 s to 1.7 min each on 16 vCPUs (Intel Xeon).", "PBEsol+U single point, 2 runs (12 atoms, 18 k-points, spin-polarised): 14 to 16 s each on 4 vCPUs (Intel Xeon).", "PBEsol+U search for the lowest filling of the orbitals (12 atoms, 18 k-points, spin-polarised, light settings): 64 s on 4 vCPUs (Intel Xeon).", "r²SCAN single point with independent-particle optics, 2 runs (12 atoms, 200 k-points, spin-polarised): 34 s (1 k-point for the optics, 34 empty bands) and 5.4 min (60 empty bands, k·p interpolation between the k-points) on 16 vCPUs (Intel Xeon).", "Together these used 2.5 vCPU-hours."]}}